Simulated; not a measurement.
{"formula": "CdBeS2", "space_group": "Pmc2_1", "property": "Seebeck coefficient against doping and temperature", "of": {"carriers": "holes"}, "method": {"name": "Boltzmann equation at a constant relaxation time, on HSE06's bands with spin–orbit coupling, as our own script fitted them to its levels and r²SCAN's", "program": "The DFT code and BoltzTraP2 26.3.1", "known_error": "In our only tests with gaps over 1 eV in r²SCAN, on three oxides and TiCoSb, whose gaps reach 2.2 eV, it fell short of all 14 measured coefficients, typically by a third."}, "notes": ["BoltzTraP2 interpolated the bands from 130 k-points that symmetry leaves distinct, and misses further points near the edges by about 1 meV.", "Each mass is that of one parabolic band with as many holes and the same conductivity or Seebeck coefficient.", "The values without an axis are for grains of all orientations side by side.", "While one sign of carrier conducts, the coefficient depends on how the relaxation time changes with energy, and not on its length. The second set of values has scattering in proportion to the density of states, which in doped crystals missed measurements by more, nearly always falling short, and sometimes had the wrong sign.", "Doping only moves the Fermi level in the static crystal's bands, which is crude at 10²¹ per cm³. Phonon drag and polarons are left out, and whether the crystal can be so doped or so heated isn't calculated.", "The remaining notes are on the crystal's structure and ground state.", "The gap in r²SCAN is typically 20 to 30% too narrow, by our tests."], "caution": "Some of these results are doubtful; see the notes after them.", "structure": {"cell": {"a": 3.695, "b": 6.698, "c": 6.224}, "sites": [["Cd", "2a", 0, 0.1755, 0], ["Be", "2b", 0.5, 0.3453, 0.4942], ["S", "2a", 0, 0.193, 0.4058], ["S", "2b", 0.5, 0.3787, 0.8335]], "relaxed_in": "r²SCAN", "starting_structure": "a calculated one from the Alexandria database"}, "values": {"net_doping_per_cm3": [1e+18, 1e+19, 1e+20, 1e+21], "seebeck_coefficient_microvolt_per_K": {"300 K": [496, 300, 127, 39], "600 K": [593, 395, 208, 84], "900 K": [659, 462, 270, 124]}, "seebeck_coefficient_with_scattering_by_density_of_states_microvolt_per_K": {"300 K": [438, 245, 83, 1], "600 K": [530, 334, 148, 16], "900 K": [585, 388, 196, 42]}, "seebeck_coefficient_by_axis_microvolt_per_K": {"a": {"300 K": [492, 297, 124, 39], "600 K": [588, 391, 204, 85], "900 K": [656, 458, 267, 125]}, "b": {"300 K": [507, 311, 137, 39], "600 K": [607, 410, 221, 83], "900 K": [671, 474, 281, 127]}, "c": {"300 K": [504, 309, 135, 39], "600 K": [603, 406, 217, 79], "900 K": [666, 468, 275, 119]}}, "conductivity_over_relaxation_time_1e18_per_ohm_m_s": {"300 K": [0.038, 0.38, 3.5, 24], "600 K": [0.033, 0.33, 3.1, 23], "900 K": [0.029, 0.29, 2.8, 22]}, "conductivity_over_relaxation_time_by_axis_1e18_per_ohm_m_s": {"a": {"300 K": [0.088, 0.87, 7.9, 50], "600 K": [0.074, 0.73, 6.9, 50], "900 K": [0.063, 0.63, 6.0, 47]}, "b": {"300 K": [0.014, 0.14, 1.3, 12], "600 K": [0.013, 0.13, 1.3, 11], "900 K": [0.012, 0.12, 1.2, 10]}, "c": {"300 K": [0.013, 0.13, 1.3, 11], "600 K": [0.012, 0.12, 1.2, 9.7], "900 K": [0.011, 0.11, 1.1, 8.9]}}, "fermi_level_below_the_valence_band_top_eV": {"300 K": [-0.09, -0.02, 0.06, 0.28], "600 K": [-0.23, -0.11, 0.03, 0.26], "900 K": [-0.4, -0.22, -0.03, 0.23]}, "conductivity_mass_in_electron_masses": {"300 K": [0.73, 0.74, 0.8, 1.2], "600 K": [0.85, 0.86, 0.9, 1.2], "900 K": [0.98, 0.99, 1.0, 1.3]}, "seebeck_mass_in_electron_masses": {"300 K": [1.0, 1.0, 1.0, 1.3], "600 K": [1.1, 1.1, 1.1, 1.5], "900 K": [1.2, 1.2, 1.2, 1.6]}, "highest_power_factor_over_relaxation_time_1e10_W_per_m_K2_s": {"300 K": 5.7, "600 K": 17, "900 K": 34}, "doping_at_that_power_factor_per_cm3": {"300 K": 8e+19, "600 K": 1e+21, "900 K": 1e+21}, "seebeck_coefficient_at_that_power_factor_microvolt_per_K": {"300 K": 139, "600 K": 84, "900 K": 124}, "with_a_coefficient_of_at_least_100_microvolt_per_K": {"highest_power_factor_over_relaxation_time_1e10_W_per_m_K2_s": {"600 K": 16}, "doping_at_that_power_factor_per_cm3": {"600 K": 6e+20}, "seebeck_coefficient_at_that_power_factor_microvolt_per_K": {"600 K": 101}}, "gap_of_these_bands_eV": 3.25}, "ground_state": {"method": "r²SCAN", "program": "dft", "energy_above_hull_meV_per_atom": 63, "magnetic_order": "none"}, "notes_on_the_results": {"notes": ["The bands are r²SCAN's, corrected by a fit to HSE06's own levels at 49 k-points. Near the edges the fit misses a point that is left out of it by about 1 meV, on average.", "The bands have a gap of 3.25 eV, against a gap of 2.70 eV in r²SCAN with spin–orbit coupling.", "Within 0.3 eV of their top, the valence bands have maxima at Γ (one valley).", "The highest power factor is sought among the dopings of 10¹⁷ to 10²¹ per cm³ that give the coefficient the carriers' own sign, and leave the Fermi level within 0.5 eV of the gap. At 600 and 900 K it is still rising at one of those limits. At 600 K its coefficient is under 100 μV/K in size, so the carriers' own conduction of heat would leave a poor thermoelectric."]}, "run_times": {"this_property": ["r²SCAN+SOC single point with band energies, 3 runs (8 atoms, 60 k-points): from 7 s (bands at 54 k-points) to 32 s (bands at 73 k-points) on 16 vCPUs, summing to 52 s.", "r²SCAN+SOC single point with band energies, 2 runs (8 atoms, 60 k-points): 17 s (bands at 5 k-points) and 20 s (bands at 12 k-points) on 4 vCPUs (Intel Xeon).", "Gaussian-process model of a hybrid's correction to the bands, 3 runs: 1 to 2 s each on 4 vCPUs (AMD EPYC), summing to 4 s.", "HSE06+SOC single point with band energies, 2 runs (8 atoms, 45 k-points, light settings): 56 s (bands at 16 k-points) and 2.1 min (bands at 21 k-points) on 16 vCPUs.", "BoltzTraP2, band interpolation and Boltzmann transport (8 atoms, 12 bands, 130 irreducible k-points): 7 s on 4 vCPUs (AMD EPYC).", "BoltzTraP2, band interpolation and search for valleys (8 atoms, 12 bands, 130 irreducible k-points): 4 s on 4 vCPUs (AMD EPYC).", "Together these used 65 vCPU-minutes."]}}